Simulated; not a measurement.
{"formula": "C18H15NO3", "space_group": "P-1", "property": "effective masses", "method": {"name": "r²SCAN+rVV10 without spin–orbit coupling or phonons, as the bare bands' conductivity masses, averaged over each edge's carriers at 300 K", "program": "The DFT code and BoltzTraP2 26.3.1"}, "notes": ["A carrier's mass is the harmonic mean over directions.", "The distance to the next band is the least at one k-point, among the states within 0.1 eV of the edge.", "Coordinates of k are in the reciprocal axes of the conventional cell.", "The remaining notes are on the crystal's structure and ground state.", "In a crystal of molecules, the gap in r²SCAN+rVV10 was typically 35 to 45% narrower than by G₀W₀ in our tests."], "caution": "Some of these results are doubtful; see the notes after them.", "structure": {"cell": {"a": 6.954, "b": 10.618, "c": 10.543, "alpha": 60.77, "beta": 86.33, "gamma": 76.82}, "sites": [["C", "2i", 0.0045, 0.1581, 0.1776], ["C", "2i", 0.0424, 0.686, 0.701], ["C", "2i", 0.0447, 0.1814, 0.298], ["C", "2i", 0.1174, 0.7125, 0.9434], ["C", "2i", 0.1041, 0.2379, 0.5191], ["C", "2i", 0.1337, 0.2671, 0.6404], ["C", "2i", 0.1613, 0.7142, 0.0703], ["C", "2i", 0.1697, 0.0742, 0.4172], ["C", "2i", 0.1885, 0.582, 0.9358], ["C", "2i", 0.2036, 0.1019, 0.5282], ["C", "2i", 0.2676, 0.5885, 0.1868], ["C", "2i", 0.2961, 0.4549, 0.0526], ["C", "2i", 0.3342, 0.4589, 0.1776], ["C", "2i", 0.3439, 0.196, 0.713], ["C", "2i", 0.3405, 0.9897, 0.6532], ["C", "2i", 0.3563, 0.2174, 0.845], ["C", "2i", 0.387, 0.0297, 0.7644], ["C", "2i", 0.4955, 0.2672, 0.6051], ["H", "2i", 0.0284, 0.2184, 0.7223], ["H", "2i", 0.1077, 0.8171, 0.0732], ["H", "2i", 0.0965, 0.3863, 0.602], ["H", "2i", 0.2406, 0.9696, 0.4224], ["H", "2i", 0.2531, 0.1643, 0.9259], ["H", "2i", 0.2992, 0.5895, 0.2855], ["H", "2i", 0.2945, 0.9775, 0.8556], ["H", "2i", 0.3217, 0.3351, 0.8127], ["H", "2i", 0.3513, 0.3555, 0.0437], ["H", "2i", 0.3556, 0.781, 0.3422], ["H", "2i", 0.4182, 0.3594, 0.2678], ["H", "2i", 0.4619, 0.3864, 0.5663], ["H", "2i", 0.4971, 0.2508, 0.5104], ["H", "2i", 0.5056, 0.1681, 0.8967], ["H", "2i", 0.459, 0.0241, 0.1948], ["O", "2i", 0.0699, 0.0393, 0.1787], ["O", "2i", 0.1588, 0.5717, 0.8145], ["O", "2i", 0.4098, 0.8663, 0.6674], ["N", "2i", 0.0186, 0.6585, 0.5939]], "relaxed_in": "r²SCAN+rVV10", "starting_structure": "a measured one from the Crystallography Open Database"}, "values": {"electron_mass_mₑ": 2.9, "electron_masses_by_direction_mₑ": {"at 13° from [1−11]": 1.4, "at 9° from [1−1−1]": 4.7, "at 25° from [11−1]": 11}, "electron_density_of_states_mass_mₑ": 3.2, "effective_density_of_conduction_states_at_300_K_per_cm3": 1.4e+20, "conduction_bottom_at": "zone-boundary point k = (0, 0, 0.5)", "distance_to_the_next_conduction_band_eV": 0.15, "hole_mass_mₑ": 5.2, "hole_masses_by_direction_mₑ": {"at 11° from a": 2.6, "at 14° from c": 6.7, "at 10° from the normal to the ac plane": 23}, "hole_density_of_states_mass_mₑ": 5.0, "effective_density_of_valence_states_at_300_K_per_cm3": 2.8e+20, "valence_top_at": "zone-boundary point k = (0, 0, 0.5)", "distance_to_the_next_valence_band_eV": 0.05}, "ground_state": {"method": "r²SCAN+rVV10", "program": "dft", "energy_above_hull_meV_per_atom": 179, "magnetic_order": "none"}, "notes_on_the_results": {"notes": ["The remaining notes are on the crystal's structure and ground state.", "Its volume ends 7% smaller and its cell's a ends 7% shorter than in the measured structure from which it began. The calculation leaves out thermal and zero-point expansion."], "on_the_method": {"known_error": "We have no test on crystals of molecules or on bands as narrow as its holes', whose masses depend strongly on the functional, and whose real carriers often hop as small polarons."}}, "run_times": {"this_property": ["r²SCAN+rVV10 single point with band energies, 5 runs (74 atoms, 24 k-points): from 14 s (bands at 50 k-points) to 72 s (bands at 320 k-points) on 16 vCPUs, summing to 3.8 min.", "BoltzTraP2, band interpolation and Boltzmann transport (74 atoms, 8 bands, 562 irreducible k-points): 5 s on 4 vCPUs (AMD EPYC).", "Together these used 61 vCPU-minutes."]}}